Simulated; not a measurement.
{"formula": "HfNiRhGa", "space_group": "F-43m", "property": "orbital make-up of the electronic states", "method": {"name": "r²SCAN, with Löwdin's projections of the states", "program": "our DFT code", "known_error": "In our tests on 61 crystals, our DFT code and VASP agreed within 0.05 eV on a centre and 1 point on a share nine times in ten, but another choice of orbitals often changes a share by 10 to 60% of itself, and typically moves a centre by 0.1 eV, or by 0.3 for an early metal's d and 0.7 for a metal's p."}, "notes": ["Our DFT code projects the states on free atoms' orbitals, made orthogonal by Löwdin's method, and our own script averages over energy, so counts and shares are approximate.", "A shell's centre is the mean energy of the middle 80% of its filled states, over all its element's atoms, and its marks are the means around their 10% and 90% points. Its count includes its share of the bonds, so a formally empty shell has one too.", "Energies are from the Fermi level, and states are counted down to −12 eV, or −17 for Hf 5d, Ga 4s and Ga 4p. A shell may have gaps between its marks, so its centre is a mean and needn't be a level. Weight in a distant band can pull a mark far out, and the centre too.", "Densities of states are of both spins, and are converged to about 5%, except beside narrow peaks and in dips. Those at the Fermi level are averaged over about 0.1 eV, so beside a steep edge they take in its tail.", "The rest of the states lies in shells that aren't named, such as most elements' outer s, or in no orbital, as between the atoms. Most metals' empty p shells aren't projected on, so their neighbours' counts and shares take in part of that weight.", "These states are calculated without spin–orbit coupling, which would split Hf 5d."], "caution": "The crystal's structure or ground state is in some doubt; see the notes after the results.", "values": {"filled_shells": {"Hf 5d": {"electrons_per_atom": 3.0, "centre_eV": -3.24, "lower_mark_eV": -6.5, "upper_mark_eV": -0.8}, "Ni 3d": {"electrons_per_atom": 8.8, "centre_eV": -2.33, "lower_mark_eV": -3.7, "upper_mark_eV": -1.1}, "Rh 4d": {"electrons_per_atom": 8.3, "centre_eV": -3.19, "lower_mark_eV": -4.9, "upper_mark_eV": -1.5}, "Ga 4s": {"electrons_per_atom": 1.1, "centre_eV": -7.61, "lower_mark_eV": -9.1, "upper_mark_eV": -3.0}, "Ga 4p": {"electrons_per_atom": 2.5, "centre_eV": -3.68, "lower_mark_eV": -6.0, "upper_mark_eV": -0.7}}, "states_at_the_fermi_level_per_eV_per_atom": 0.38, "mean_states_per_eV_per_atom_in_ranges_from_the_fermi_level": {"−1.5 to 0 eV": 0.47, "−0.3 to 0 eV": 0.53, "0 to 0.3 eV": 0.47, "0 to 1.5 eV": 0.43}, "shares_at_the_fermi_level_percent": {"Rh 4d": 29, "Ni 3d": 28, "Hf 5d": 20, "Ga 4p": 14, "Ga 4s": 1, "the rest": 8}, "states_at_the_fermi_level_per_eV_per_atom_of_its_element": {"Hf 5d": 0.3, "Ni 3d": 0.42, "Rh 4d": 0.44, "Ga 4s": 0.016, "Ga 4p": 0.21}}, "structure": {"cell": {"a": 6.165}, "sites": [["Hf", "4a", 0, 0, 0], ["Ni", "4c", 0.25, 0.25, 0.25], ["Rh", "4d", 0.75, 0.75, 0.75], ["Ga", "4b", 0.5, 0.5, 0.5]], "relaxed_in": "r²SCAN", "starting_structure": "a calculated one from the Open Quantum Materials Database"}, "ground_state": {"method": "r²SCAN", "program": "our DFT code", "energy_above_hull_meV_per_atom": 91, "magnetic_order": "antiferromagnetic"}, "notes_on_the_results": {"notes": ["Within 1.5 eV of the Fermi level the density of states, per eV and atom and averaged over about 0.1 eV, is highest (0.99) at −0.45 eV. It stays above half of that from −0.62 to −0.12 eV. Within 1.5 eV of the Fermi level it is lowest (0.085) at −0.95 eV.", "The remaining notes are on the crystal's structure and ground state.", "DFT often gives a metal weak moments that the real one lacks, so this one's may not be real."]}, "run_times": {"this_property": ["Our DFT code, r²SCAN single point with density of states (8 atoms, 10×10×10 k-mesh, 18×18×18 k-mesh for the density of states, spin-polarised): 93 s on 16 vCPUs (AMD EPYC)."]}}